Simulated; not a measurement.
{"formula": "Pd6AlBi", "space_group": "P4/mmm", "property": "electric field gradients and quadrupole couplings", "method": {"name": "r²SCAN", "program": "our DFT code", "known_error": "In our tests on 74 crystals, 83 quadrupole couplings of various elements lay typically 10% from the measured ones, and within 25% four times in five, though small ones can be far off."}, "notes": ["The gradients are for atoms at rest. Vzz is the tensor's principal value of largest size. A coupling is the size of eQVzz/h, for the isotope's tabulated quadrupole moment Q (Stone, IAEA, INDC(NDS)-0833, 2021, and for Bi arXiv:2503.19488). A site's number counts its element's sites in the structure's order. The gradients are calculated with harder PAW data than usual, which can change the gradients at elements other than Bi by about a tenth.", "Spin–orbit coupling is left out, which can move the gradients at and beside Bi. In our tests it moved some heavy elements' by next to nothing, and Bi's in Bi₂Se₃ by over half."], "caution": "Some of these results are doubtful; see the notes after them.", "values": {"sites": {"Pd1": {"Vzz_1e21_V_per_m2": -5.66, "asymmetry": 0.0, "isotope": "105Pd", "quadrupole_coupling_size_MHz": 90.2, "highest_NQR_line_MHz": 27.1}, "Pd2": {"Vzz_1e21_V_per_m2": -10.5, "asymmetry": 0.0, "isotope": "105Pd", "quadrupole_coupling_size_MHz": 167, "highest_NQR_line_MHz": 50.1}, "Pd3": {"Vzz_1e21_V_per_m2": -7.82, "asymmetry": 0.04, "isotope": "105Pd", "quadrupole_coupling_size_MHz": 125, "highest_NQR_line_MHz": 37.4}, "Al": {"Vzz_1e21_V_per_m2": -0.19, "asymmetry": 0.0, "isotope": "27Al", "quadrupole_coupling_size_MHz": 0.681, "highest_NQR_line_MHz": 0.204}, "Bi": {"Vzz_1e21_V_per_m2": 9.17, "asymmetry": 0.0, "Vzz_axis": "along c", "isotope": "209Bi", "quadrupole_coupling_size_MHz": 93.6, "highest_NQR_line_MHz": 15.6}}}, "structure": {"cell": {"a": 3.996, "c": 7.933}, "sites": [["Pd", "1a", 0, 0, 0], ["Pd", "1b", 0, 0, 0.5], ["Pd", "4i", 0, 0.5, 0.2327], ["Al", "1c", 0.5, 0.5, 0], ["Bi", "1d", 0.5, 0.5, 0.5]], "relaxed_in": "r²SCAN", "starting_structure": "a calculated one from the Alexandria database"}, "ground_state": {"method": "r²SCAN", "program": "our DFT code", "energy_above_hull_meV_per_atom": 4, "magnetic_order": "none"}, "notes_on_the_results": {"notes": ["By Löwdin's projections, Bi's p orbital along the axis of Vzz holds 0.96 electrons, and the two across it 1.00 each on average. These counts move charge from anions to cations, so they compare only between sites with like neighbours, and to about 0.03 electron. In our tests an imbalance of under 0.2 electron followed the gradient poorly.", "The gradient at Pd1, Pd2 and Pd3 is what is left of large parts that cancel. In our repeats of gradients over 0.3 × 10²¹ V/m² that passed our other checks, our DFT code's and VASP's sizes differed by over a quarter at 3 of 36 sites of Pd and 12 of 55 of Pt.", "At Pd1, Pd2, Pd3 and Al, a coarser mesh of k-points may change the gradient by up to a quarter, or by 0.04 × 10²¹ V/m² where it is small."]}, "run_times": {"this_property": ["Our DFT code, r²SCAN single point with electric field gradients (8 atoms, 3,150 k-points, 800 eV cutoff): 29 s on 16 vCPUs (AMD EPYC).", "Our DFT code, r²SCAN single point with electric field gradients (8 atoms, 1,440 k-points, 800 eV cutoff): 56 s on 4 vCPUs (AMD EPYC).", "Our DFT code, r²SCAN single point (8 atoms, 810 k-points): 24 s on 4 vCPUs (AMD EPYC).", "Together these used 13 vCPU-minutes."]}}